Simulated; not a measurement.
{"formula": "Sc4CNS2", "space_group": "P2/m", "property": "optical response and colour of a metal", "method": {"name": "r²SCAN", "program": "dft", "known_error": "In our tests on 21 metals, its reflectance near 633 nm missed the measured one by 4 percentage points in the median, but by 19 to 28 in copper, TiN and AuAl₂, and in an earlier test by 38 in VN."}, "notes": ["The spectrum is that of independent particles, without local fields or spin–orbit coupling. The free electrons' damping isn't calculated, but taken as 0.1 eV. The transitions between bands are smeared by 0.1 eV, and their lifetimes, which would smooth peaks and dips, are left out.", "A reflectance is a flat surface's at normal incidence, and the colour is that of its mirror reflection in daylight. They and ε are means over polarisations. The film is free-standing and has that mean ε, and the sunlight is AM1.5G. The sphere is far smaller than the wavelength, and a value for a range is a mean over photon energy. The dip is the lowest clear local minimum from 390 to 750 nm, and its place is only rough.", "The lowest plasmon is taken as the first energy at which ε₁ rises through zero with an ε₂ under 2, or under 5 if that zero is sharp. The strongest peak of energy loss can lie far higher."], "structure": {"cell": {"a": 5.903, "b": 3.414, "c": 6.171, "beta": 108.62}, "sites": [["Sc", "2m", 0.2632, 0, 0.7945], ["Sc", "2n", 0.2355, 0.5, 0.2081], ["C", "1a", 0, 0, 0], ["N", "1e", 0.5, 0.5, 0], ["S", "1f", 0, 0.5, 0.5], ["S", "1g", 0.5, 0, 0.5]], "relaxed_in": "r²SCAN", "starting_structure": "a calculated one from the Alexandria database"}, "values": {"unscreened_plasma_energy_of_free_electrons_eV": 3.95, "least_unscreened_plasma_energy_over_polarisations_eV": 3.46, "polarisation_of_plasmon_and_onset": "in the direction in which the crystal conducts best", "lowest_plasmon_eV": 1.33, "interband_onset_eV": null, "width_of_clear_window_above_plasmon_eV": 0.35, "reflectance_percent": {"450 nm": 31, "550 nm": 31, "633 nm": 25, "650 nm": 23}, "permittivity_at_633_nm": {"ε1": 8.5, "ε2": 1.9}, "dip_in_reflectance": {"wavelength_nm": 390, "reflectance_percent": 27}, "interband_ε2": {"0.5 eV": 1.1, "0.75 eV": 0.31, "1 eV": 0.16, "1.25 eV": 0.2, "1.5 eV": 0.44, "2 eV": 2.0, "3 eV": 6.3, "5 eV": 7.7}, "colour_CIELAB": {"L*": 62, "a*": -6, "b*": -2, "C*": 7}, "sunlight_absorbed_by_an_opaque_piece_percent": 63, "daylight_through_a_10_nm_film_percent": 55, "width_of_hyperbolic_range_eV": 0.14, "absorption_of_a_small_sphere_in_water_um2_per_um3": {"400 to 700 nm": 9.1, "700 to 1350 nm": 15}, "mean_interband_ε2_from_800_to_2500_nm": 0.33}, "ground_state": {"method": "r²SCAN", "program": "dft", "energy_above_hull_meV_per_atom": 24, "magnetic_order": "none"}, "notes_on_the_results": {"notes": ["The free electrons' plasma energy is 3.95 eV (4.2 along b, 4.2 along a and 3.5 perpendicular to the ab plane). The plasmon is given for light polarised in the direction in which the crystal conducts best. With the transitions between bands, the lowest plasmon lies at 1.33 eV, where that polarisation's ε₁ rises through zero and ε₂, with the free electrons' part, is 1.1.", "Up to 8 eV, the mean ε₂ of the transitions between bands has local peaks of 7.7 at 2.6 eV and 9.0 at 5.9 eV. For light polarised in the direction in which the crystal conducts best, the ε₂ of the transitions between bands is already over 1 at 0.3 eV, the lowest energy that is looked at, so no onset is given. But it falls under 1 higher up. Counting only energies below 5 eV, it stays there longest from 0.45 eV, and that stretch ends at 1.68 eV. It stays under 1 from the plasmon up to 1.68 eV, which is a clear window of 0.35 eV.", "At 633 nm, depending on the polarisation, the reflectance runs from 22 to 29%, a contrast of 7 points.", "Between 0.5 and 5 eV, a small sphere of it in water absorbs with its most prominent peak at 1.17 eV, where its cross-section for each volume is 67 μm² per μm³ and ε is −3.4 + 1.2i for the polarisation that absorbs most. The sphere's plasmon needs ε₁ near −3.5 and a small ε₂.", "From 1.14 eV to 1.28 eV the crystal is hyperbolic: ε₁ is negative for one polarisation and positive for another, and in both larger in size than ε₂. The loss matters least at 1.20 eV, where ε is −2.9 + 1.2i along a and 2.0 + 0.78i perpendicular to the ab plane. Its lower end is set by the positive ε₁, and just beyond it ε is 0.76 + 0.91i perpendicular to the ab plane. Its upper end is set by the negative ε₁, and just beyond it ε is −1.0 + 1.1i along a."]}, "run_times": {"this_property": ["r²SCAN single point with independent-particle optics (8 atoms, 490 k-points, 245-point k-mesh for the optics, 91 bands, k·p interpolation between the k-points): 74 s on 4 vCPUs (AMD EPYC)."]}}